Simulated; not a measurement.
{"formula": "Sr2(NO3)(OH)3", "space_group": "P-62m", "property": "point defect", "of": {"defect": "Ba on Sr's site"}, "method": {"name": "HSE06 supercell at one k-point, with the atoms held where r²SCAN left them after a search in PBEsol, and corrected for its size", "program": "VASP 6.6.1, with our DFT code for the band gap and the permittivities, and pydefect 0.10.1 for the correction"}, "notes": ["Charges from +2 to −2 were calculated, in a supercell of 72 atoms whose images lie 9.7 Å apart. There, at one mean-value k-point, away from Γ, VASP relaxed 17 defect structures with PBEsol, and then, with r²SCAN, the best at each charge that the defect held. A relaxation stops, often at its first step in the second functional, once it is predicted to gain under 4 meV more in the first or 8 meV in the second, and that gain is counted. One that runs out of steps may have up to 50 meV left. The size correction (after Kumagai and Oba) uses a static permittivity of 7.8 to 8.8 by axis.", "An electron that might trap itself beside it wasn't sought.", "The remaining notes are on the crystal's structure and ground state.", "The gap in r²SCAN is typically 20 to 30% too narrow, by our tests."], "caution": "Some of these results are doubtful; see the notes after them.", "structure": {"cell": {"a": 6.596, "c": 3.555}, "sites": [["Sr", "2c", "1/3", "2/3", 0], ["N", "1a", 0, 0, 0], ["H", "3g", 0.3082, 0, 0.5], ["O", "3f", 0.8102, 0, 0], ["O", "3g", 0.4543, 0, 0.5]], "relaxed_in": "r²SCAN", "starting_structure": "a measured one from the Crystallography Open Database"}, "values": {"stable_charges": null, "transition_levels": null}, "ground_state": {"method": "r²SCAN", "program": "our DFT code", "energy_above_hull_meV_per_atom": 0, "magnetic_order": "none"}, "notes_on_the_results": {"notes": ["VASP then ran HSE06 on two of the defect's structures and on the perfect cell, with the atoms held. Those are the states that were stable in r²SCAN or might become so, and the hybrid hasn't tested any other charge. The valence-band top is the perfect cell's highest level, moved by r²SCAN's step from its k-point to the true top, and the gap of 4.7 eV is HSE06's by our DFT code.", "Its levels in HSE06 aren't settled, since the study in r²SCAN, with self-interaction taken out, traps a hole on it, and the hybrid binds it less than that study does, and by under 0.6 eV if at all, on a structure from that study.", "Counting from the valence-band top, the study from r²SCAN's energies, in the same gap, has (+1/0) at 0.96 eV. That study's energy at a charge of +1 isn't plain r²SCAN's, whose self-interaction tends to spread a carrier. The trapped hole's energy is taken from its orbital, as calculated in the same structure without that carrier. Not all of that study's levels are settled.", "These further numbers aren't settled. By HSE06's own states, at +1 and 0, (+1/0) lies 0.20 eV above the valence-band top."], "on_the_method": {"known_error": "This sort of defect wasn't checked systematically, but donors' levels deeper than 0.1 eV were 0.3 eV from measured ones on average, and anion vacancies' 0.5 eV."}}, "run_times": {"this_property": ["Our DFT code, r²SCAN single point (12 atoms, 112 k-points): 6 s on 4 vCPUs (AMD EPYC).", "Our DFT code, HSE06 single point with band energies (12 atoms, 54 k-points, bands at 2 k-points): 23 s on 16 vCPUs (AMD EPYC).", "Our DFT code, r²SCAN single point with band energies (12 atoms, 200 k-points, bands at 4 k-points): 7 s on 4 vCPUs (AMD EPYC).", "Our DFT code, r²SCAN DFPT Γ-point phonons, permittivity and Born charges with their ground state (12 atoms, 112 k-points, further k-points of its own for the field's response): 17 s on 16 vCPUs (AMD EPYC).", "pydefect, finite-size charge corrections, 24 runs: 2 to 6 s each on 4 vCPUs, summing to 69 s.", "Its runs, timed or not, include those on the perfect crystal, and the semilocal search for the defect's structures."]}}